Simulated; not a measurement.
{"formula": "DySnGe", "space_group": "Cmcm", "property": "Mössbauer parameters", "of": {"nucleus": "119Sn"}, "method": {"name": "r²SCAN", "program": "our DFT code", "known_error": "In our tests its isomer shifts missed 27 measured ones by 0.12 mm/s on average, and its splittings were typically a quarter off, and too large for tin(II)."}, "notes": ["The parameters are for atoms at rest. Velocities are for the γ ray of 23.87 keV. The splitting has the sign of eQVzz, for the excited level's tabulated quadrupole moment Q of −132 mb (Stone, IAEA, INDC(NDS)-0833, 2021).", "The isomer shift is against CaSnO₃ or SnO₂, from the density at the nucleus by a straight line that is fitted to the measured shifts of 27 sites. How well it ranks similar crystals hasn't been tested. Any hyperfine field from the 4f moments of Dy is left out.", "Spin–orbit coupling is left out, which can move the gradients at and beside Sn. In our tests it moved some heavy elements' by next to nothing, and Bi's in Bi₂Se₃ by over half.", "The remaining notes are on the crystal's structure and ground state.", "Dy is calculated as trivalent, with its 4f electrons held in the core, so their moment and levels are left out. Its PAW file is pslibrary's, regenerated with an added f projector that was set by agreement with VASP.", "The ground state's values with spin–orbit coupling are our DFT code's without it, plus the changes that VASP finds in r²SCAN, since our DFT code can't add it with our PAW files that hold 4f electrons in the core."], "values": {"sites": {"Sn": {"isomer_shift_mm_per_s": 2.08, "quadrupole_splitting_mm_per_s": 1.47, "Vzz_1e21_V_per_m2": -17.7, "asymmetry": 0.14, "Vzz_axis": "along b"}}}, "structure": {"cell": {"a": 4.237, "b": 16.592, "c": 4.028}, "sites": [["Dy", "4c", 0, 0.0956, 0.25], ["Sn", "4c", 0, 0.7442, 0.25], ["Ge", "4c", 0, 0.4496, 0.25]], "relaxed_in": "r²SCAN", "starting_structure": "a calculated one from the Materials Project"}, "ground_state": {"method": "r²SCAN", "program": "our DFT code", "energy_above_hull_meV_per_atom": 0, "magnetic_order_without_4f_moments": "none"}, "notes_on_the_results": {"notes": ["By Löwdin's projections, Sn's valence shell holds 1.37 s and 2.70 p electrons, of which the p orbital along the axis of Vzz holds 1.09 electrons, and the two across it 0.81 each on average. These counts move charge from anions to cations, so they compare only between sites with like neighbours, and to about 0.03 electron. In our tests such counts followed large changes of a gradient, but not always those of about 10%. In a few test crystals an s electron was worth about +3.6 mm/s of shift, and a p electron −0.4."]}, "run_times": {"this_property": ["Our DFT code, r²SCAN single point with electric field gradients, 2 runs (6 atoms): 11 s (1,404 k-points) and 17 s (2,750 k-points) on 16 vCPUs (AMD EPYC).", "Our DFT code, r²SCAN single point (6 atoms, 576 k-points): 25 s on 4 vCPUs (AMD EPYC).", "Together these used 9.1 vCPU-minutes."]}}